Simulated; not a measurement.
{"formula": "AgPO3", "space_group": "P2_1/c", "property": "point defect", "of": {"defect": "O vacancy", "site": ["O", "4e", 0.3842, 0.7256, 0.0565]}, "method": {"name": "HSE06 supercell at one k-point, with the atoms held where r²SCAN left them after a search in PBEsol, and corrected for its size", "program": "VASP 6.6.1, with our DFT code for the band gap and the permittivities, and pydefect 0.10.1 for the correction", "known_error": "Seven anion vacancies' levels were 0.5 eV from measured ones on average."}, "notes": ["The remaining notes are on the crystal's structure and ground state.", "A crystal with this formula and space group has been made, but this one began from another, predicted structure, and needn't have the same arrangement of atoms.", "r²SCAN puts Cu's and Ag's filled d levels too high, so such a compound's gap is typically 0.8 to 1.5 eV too narrow, and can close."], "caution": "Some of these results are doubtful; see the notes after them.", "values": {"stable_charges": null, "transition_levels": null}, "structure": {"cell": {"a": 5.825, "b": 4.278, "c": 11.272, "beta": 109.72}, "sites": [["Ag", "4e", 0.1685, 0.139, 0.4222], ["P", "4e", 0.3563, 0.6277, 0.6709], ["O", "4e", 0.1174, 0.4928, 0.6679], ["O", "4e", 0.4335, 0.6309, 0.2868], ["O", "4e", 0.3842, 0.7256, 0.0565]], "relaxed_in": "r²SCAN", "starting_structure": "a calculated one from the Alexandria database"}, "ground_state": {"method": "r²SCAN", "program": "our DFT code", "energy_above_hull_meV_per_atom": 14, "magnetic_order": "none"}, "notes_on_the_results": {"notes": ["Charges from +2 to 0 were calculated, in a supercell of 80 atoms whose images lie 10.4 Å apart. There, at one mean-value k-point, away from Γ, VASP relaxed seven defect structures with PBEsol, and then, with r²SCAN, the best at each charge that the defect held. A relaxation stops, often at its first step in the second functional, once it is predicted to gain under 4 meV more in the first or 8 meV in the second, and that gain is counted. One that runs out of steps may have up to 50 meV left. The size correction (after Kumagai and Oba) uses a static permittivity of 7.1 to 10.5 by axis. Of three sites it is on the one that is lowest at a charge of +2, by 0.03 and 0.72 eV in PBEsol. Its other charges were started only there, and on another site its levels may differ.", "VASP then ran HSE06 on three of the defect's structures and on the perfect cell, with the atoms held. Those are the states that were stable in r²SCAN or might become so, and the hybrid hasn't tested any other charge. The valence-band top is the perfect cell's highest level, moved by r²SCAN's step from its k-point to the true top, and the gap of 3.8 eV is HSE06's by our DFT code.", "Its levels in HSE06 aren't settled, since not every run finished soundly.", "Counting from the valence-band top, the study from r²SCAN's energies, in the same gap, has no level in the gap.", "These further numbers aren't settled. By HSE06's own states, at +1 and 0, (+1/0) lies 0.35 eV above the valence-band top.", "The remaining notes are on the crystal's structure and ground state.", "The crystal's relaxation moved far from the starting structure.", "The crystal lies 14 meV per atom above another structure of this formula, a measured one (COD 2229539) in space group P2_1/c too but with its atoms arranged differently."]}, "run_times": {"this_property": ["Our DFT code, r²SCAN single point (20 atoms, 36 k-points): 13 s on 4 vCPUs (Intel Xeon).", "Our DFT code, r²SCAN single point (20 atoms, 150 k-points): 10 s on 16 vCPUs (Intel Xeon).", "Our DFT code, HSE06 single point (20 atoms, 40 k-points): 70 s on 16 vCPUs (Intel Xeon).", "Our DFT code, r²SCAN single point with band energies (20 atoms, 80 k-points, bands at 4 k-points): 25 s on 4 vCPUs (Intel Xeon).", "Our DFT code, r²SCAN DFPT Γ-point phonons, permittivity and Born charges with their ground state (20 atoms, 60 k-points, further k-points of its own for the field's response): 87 s on 16 vCPUs (Intel Xeon).", "pydefect, finite-size charge corrections, 9 runs: 1 to 2 s each on 4 vCPUs, summing to 17 s.", "Its runs, timed or not, include those on the perfect crystal, and the semilocal search for the defect's structures."]}}